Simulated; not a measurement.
{"molecule": "SiCl(NMe2)", "what": "The cross section and rate for the ionisation of chloro(dimethylamido)silicon by electrons, with its polarisability, in the gas", "formula": "C2H6ClNSi", "ligands": {"NMe2": "dimethylamido"}, "about": "Each species is calculated as one molecule in vacuum, in its lowest form found. Molecules are chosen to fill series, and some have never been made.", "series": ["The ions of MCl(NMe2), in the gas", "The ions of Si(NMe2)X, in the gas", "The ions of SiClX, in the gas", "The ions of SiClₙ(NMe2), in the gas", "The ions of SiCl₂₋ₙ(NMe2)ₙ, in the gas", "The ions of SiCl(NMe2)ₙ, in the gas"], "method": {"structure": "The lowest form found of the neutral, a singlet, from starts that the learned potential OrbMol-v2 proposed. It was relaxed in ωB97X-D3(BJ), in PySCF.", "cross_section": "The binary-encounter-Bethe (BEB) model of Kim and Rudd (Phys. Rev. A 50, 3954), a formula with no fitted constant, on the binding and kinetic energies of Hartree–Fock orbitals from PySCF 2.15.1. Those are in def2-TZVP. The level with the largest share (95%) of the orbital that ωB97X-D3(BJ)'s ion lacks is moved to ωB97M-V's vertical ionisation energy, as is any that lies above that, and the others keep Hartree–Fock's energies, which are often too deep. The rates depend strongly on those levels, so they're rougher than the peak. It's the total over all the ions that a collision gives, but leaves out excitation followed by autoionisation. Orbitals of like energies are listed together. Atoms beyond Ne have that basis uncontracted, and SBKJC core potentials, after Huo and Kim (Chem. Phys. Lett. 319, 576). Ionisation from those cores is left out.", "on_G₀W₀'s_levels": "The same sum, on ωB97X-D3(BJ)'s orbitals in that basis, with their binding energies from PySCF's G₀W₀ (density-fitted, by analytic continuation), and with no level moved. Each estimates a band of the photoelectron spectrum, without spin–orbit coupling, though beyond about 20 eV a real band often breaks up into satellites. Levels that DFT puts deeper than 40 eV only keep DFT's energies, and are marked so. A level's make-up is Löwdin's, in the free atoms' orbitals.", "dipole_and_polarisability": "ωB97M-V without its VV10 term, in PySCF, with all electrons in x2c-TZVPPall and diffuse functions. The polarisability is the electronic part alone, from the dipole in small static fields."}, "checks_against_measurements": ["On 13 measured peak cross sections of main-group molecules (etchants, CO2 and halides of Si, Ga, Ge and Sn), BEB on Hartree–Fock's levels is off by a mean of 1.54 Å² (20.6%), and it misses the limits that were set beforehand (20% in values, 50% in their differences, and 85% of those with the right sign). Its mean signed error is -9.8%, and its largest is 3.71 Å². Its differences between related molecules are 38% off, and 10 of the 11 that are clearly not zero have the right sign. On those 13, BEB on G₀W₀'s levels is off by 22.7%, and misses the limits too. On 7 more (alcohols, oxides of nitrogen and C2H2), which are too few to judge, the two are off by 12.5% and 20.6%, or 16.1% and 19.5% with a rough value for SiMe4.", "The rates, and the cross sections away from the peak, aren't checked.", "On 240 measured photoelectron bands up to 20 eV, of 50 small closed-shell molecules with no metal (matched in order), G₀W₀ is off by a mean of 0.24 eV (1.6%) and at most 1.0 eV, which passes the limit of 3% that was set beforehand. On 58 measured first bands of closed shells, many with heavy atoms, G₀W₀ is off by a mean of 0.15 eV (1.3%) and at most 0.5 eV, which passes the limit of 3% that was set beforehand. Radicals' aren't checked.", "On 16 measured polarisabilities (of hydrides, halides, three metallocenes and OsO4), ωB97M-V is off by a mean of 0.31 Å³ (3.6%), which passes the limit of 6% that was set beforehand, as do its trends. It had no case like this one, so this counts as unchecked."], "vertical_ionisation_energy_eV": {"ωB97M-V": 9.15, "PBE0-D3(BJ)": 8.94, "r²SCAN-D4": 8.8, "B2GP-PLYP-D3(BJ)": 8.99, "CCSD(T)": 9.11}, "Hartree–Fock_orbitals_[binding_eV,kinetic_eV,electrons]": [[9.3, 17.6, 2, "moved to the ionisation energy"], [10.5, 37.5, 2], [12.4, 23.9, 2], [12.7, 21.8, 2], [13.8, 33.0, 2], [14.6, 33.1, 2], [15.2, 27.8, 2], [16.0, 21.8, 2], [17.0, 33.6, 2], [17.4, 26.3, 2], [19.0, 29.1, 2], [23.9, 37.0, 2], [26.4, 37.1, 2], [29.3, 14.5, 2], [33.2, 46.3, 2], [306.5, 435.9, 4], [423.8, 601.9, 2]], "BEB_cross_section_Å²": {"10 eV": 0.194, "12 eV": 0.817, "15 eV": 2.25, "20 eV": 5.3, "30 eV": 9.68, "50 eV": 13.2, "70 eV": 13.8, "100 eV": 13.2, "200 eV": 10.3, "500 eV": 5.94, "1000 eV": 3.57}, "its_peak": {"eV": 70, "Å²": 13.8}, "BEB_rate_coefficient_for_Maxwellian_electrons_m³_per_s": {"kT = 2 eV": {"value": 4.3e-16, "with_the_methods'_highest_and_lowest_ionisation_energies": [4.3e-16, 5e-16]}, "kT = 3 eV": {"value": 3.2e-15, "with_the_methods'_highest_and_lowest_ionisation_energies": [3.2e-15, 3.5e-15]}, "kT = 5 eV": {"value": 2e-14, "with_the_methods'_highest_and_lowest_ionisation_energies": [2e-14, 2.1e-14]}, "kT = 10 eV": {"value": 9.9e-14, "with_the_methods'_highest_and_lowest_ionisation_energies": [9.9e-14, 1e-13]}}, "on_G₀W₀'s_levels": {"G₀W₀_levels_[binding_eV,kinetic_eV,electrons,make-up]": [[9.3, 19.4, 2, "38% Si 3s, 33% Si 3p"], [9.7, 37.9, 2, "60% N 2p"], [11.7, 24.0, 2, "87% Cl 3p"], [12.0, 21.8, 2, "85% Cl 3p"], [13.0, 33.9, 2, "28% Cl 3p, 23% N 2p"], [13.8, 33.4, 2, "50% C 2p, 32% H 1s"], [14.4, 28.4, 2, "59% C 2p, 38% H 1s"], [15.0, 21.8, 2, "33% Cl 3p, 26% C 2p"], [15.9, 34.6, 2, "44% C 2p, 29% N 2p"], [16.2, 26.6, 2, "50% C 2p, 24% H 1s"], [17.4, 29.1, 2, "29% C 2p, 29% N 2p"], [21.3, 37.5, 2, "27% H 1s, 24% C 2s"], [23.5, 38.2, 2, "47% C 2s, 31% H 1s"], [24.7, 14.6, 2, "82% Cl 3s"], [28.3, 46.8, 2, "46% N 2s, 23% C 2s"], [280.5, 435.5, 4, "99% C 1s", "DFT's"], [392.7, 601.4, 2, "100% N 1s", "DFT's"]], "BEB_cross_section_Å²": {"10 eV": 0.185, "12 eV": 0.909, "15 eV": 2.69, "20 eV": 6.22, "30 eV": 11.1, "50 eV": 14.7, "70 eV": 15.3, "100 eV": 14.6, "200 eV": 11.2, "500 eV": 6.45, "1000 eV": 3.87}, "its_peak": {"eV": 68, "Å²": 15.3}, "BEB_rate_coefficient_for_Maxwellian_electrons_m³_per_s": {"kT = 2 eV": 4.9e-16, "kT = 3 eV": 3.7e-15, "kT = 5 eV": 2.3e-14, "kT = 10 eV": 1.1e-13}, "agreement": "Its first level, at 9.27 eV, is 1% above ωB97M-V's vertical ionisation energy. Its peak is 11% above that on Hartree–Fock's levels, and its rate at kT = 3 eV is 17% above theirs."}, "in_ωB97M-V": {"dipole_moment_D": 2.97, "mean_polarisability_Å³": 11.8}, "atoms_in_ωB97X-D3(BJ)_Å": "Si 0.000 0.000 0.000; Cl 1.205 0.912 1.466; C -0.039 -2.026 2.047; N -0.397 -1.478 0.749; C -1.245 -2.382 -0.022; H 0.501 -2.971 1.924; H -0.942 -2.225 2.636; H 0.591 -1.329 2.593; H -2.179 -2.588 0.513; H -1.493 -1.935 -0.988; H -0.734 -3.333 -0.203", "run_times": ["ωB97X-D3(BJ) relaxations of a neutral species, with its vibrations, and its single points in four functionals and with spin–orbit coupling, and its ions at that structure, its Hartree–Fock orbitals and its dipole in small fields, in PySCF (11 atoms): 608 s on 4 vCPUs (AMD EPYC).", "ωB97X-D3(BJ) single points of a neutral and its cation, with the neutral's Hartree–Fock orbitals and G0W0 levels, in PySCF (11 atoms): 58 s on 4 vCPUs (Intel Xeon)."]}